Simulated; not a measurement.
{"subject": "Diffusion of one Na adatom on Re(0001)", "series": ["Adatoms on Re(0001), in which the adatom changes", "Na adatoms on metals' close-packed faces, in which the substrate's metal changes"], "substrate": "The cell has Re₆₄ and one adatom, in 11.01 × 11.01 Å at 60°, and is 22.2 Å high. It was cut from the hcp crystal (a = 2.752 Å in r²SCAN+rVV10, and r²SCAN+rVV10's c/a of 1.618), with close-packed rows along x, and its lowest 32 atoms are held. The clean slab was relaxed in each semilocal method, also from one random shake, which found nothing lower by over 0.02 eV. No other reconstruction was tried, whatever the real face does.", "method": {"r²SCAN+rVV10": "Plane-wave PAW in the DFT code, with a cutoff of 450 eV (the middle of a smooth one), 3 × 3 k-points centred on Γ, Gaussian smearing of 0.15 eV extrapolated to zero, and a dipole correction. Sites and saddles were run without spin, unless a test of each found a lower magnetic state. Each site and saddle is converged to 0.03 eV/Å on DFT's own forces, and each saddle's DFT curvature along its path is negative or nearly zero, unless a doubt says otherwise. Forces had an SCF tolerance of 1e-6 eV an atom, which is looser than the default. Each energy had the default, and the program's search for lower electronic states.", "PBEsol": "Converged in the same way at its own lattice constant (-0.0%), with a cutoff of 420 eV. Its points began at r²SCAN+rVV10's, and it had no search of its own for other sites or paths.", "RPBE": "Converged in the same way at its own lattice constant (+1.2%), with a cutoff of 420 eV. Its points began at r²SCAN+rVV10's, and it had no search of its own for other sites or paths.", "search": "The learned potential PET-MAD-S v1.6.0 and then PET-OMAD-S v1.0.0, corrected to this case's 23 r²SCAN+rVV10 points, proposed the structures. From 6 unlike places it found 2 sites and traced 2 paths between sites, and 6 exchanges with one surface atom, of which DFT followed the lowest if it came within about 0.6 eV of the hops. Every energy here is DFT's, but which sites a saddle joins, and the stability of each point in other directions, rest on that corrected potential. An exchange that DFT didn't follow can still end far below the adatom's lowest site.", "left_out": "The energies have no zero-point or thermal part, and no spin–orbit coupling. The cell is neutral, and the surface has no defects but those named."}, "known_errors": ["Against 87 measured barriers on flat faces, mostly of metals, r²SCAN+rVV10's median error is 26% (0.08 eV), more often too high than too low, which misses our mark of 20%. Between cases that share an adatom or a substrate and differ by over 0.1 eV, it has the right order in 169 of 186 pairs, with a mean error of 47% of the mean difference. The measurements have errors too, and those of different laboratories sometimes differ severalfold. On the 67 that all three have, the median errors are 25% in r²SCAN+rVV10, 26% in PBEsol and 19% in RPBE.", "Against 26 measured adsorption energies of metal atoms, nearly all on metals, r²SCAN+rVV10's median error is 26% (0.53 eV; always guessing the measured median gives 15%), and it binds too strongly in 21. That misses our mark of 10%.", "A harder search from other starts, begun on another potential, was made for 24 random cases of this sort. It changed none of 31 barriers by over 0.03 eV, and 2 more had a value in only one of the searches. Rearranged structures are only met by chance, and it met one over 0.1 eV below the usual search's lowest in 1 of those cases. In one its lowest site was 1.6 eV (20%) higher.", "In 15 random cases on flat metals, two more layers with a finer k-mesh and more vacuum changed barriers by a mean of 0.01 eV (2% of their mean size) and at most 0.03 eV, and adsorption energies by a mean of 0.04 eV (1% or less of their mean size) and at most 0.14 eV. In 1 case the larger cell gave no barrier. In one more the two cells' lowest sites were unlike structures, 2.8 eV apart.", "In 11 random cases on flat metals, a wider cell changed barriers by a mean of 0.01 eV (3% of their mean size) and at most 0.07 eV, and adsorption energies by a mean of 0.04 eV (1% of their mean size) and at most 0.11 eV. In one more the two cells' lowest sites were unlike structures, 1.1 eV apart."], "meanings": "An adsorption energy is from the clean slab and the free atom, and is negative where the atom binds. A barrier for hopping is the highest saddle on the lowest route that was found from the adatom's lowest site to a copy of it, less that site's energy. A structure counts as rearranged, and not as a site, if an atom of the slab has left its place, or if the adatom lies over 2 Å below where it would touch the slab from above (by covalent radii).", "energies_eV": {"barrier for hopping, in the easiest direction": {"r²SCAN+rVV10": 0.018, "PBEsol": 0.017, "RPBE": 0.017}, "adsorption energy": {"r²SCAN+rVV10": -2.539, "PBEsol": -2.428, "RPBE": -2.064}}, "agreement_between_methods": ["The barrier for hopping spans 0.001 eV among these 3 methods, or 6% of their mean size.", "The adsorption energy spans 0.475 eV among these 3 methods, or 20% of their mean size.", "They agree on the sign of each energy that more than one of them gives."], "rates_per_second": {"about": "At 25, 100, 250 and 400 °C, for crossing one copy of that saddle from the site that its barrier counts from, by transition-state theory with no tunnelling or recrossing. Every method takes r²SCAN+rVV10's prefactors, which treat the adatom alone, on a held slab, as a quantum harmonic oscillator. The prefactors haven't been checked against measurements, and an error of 0.1 eV in a barrier changes a rate 49-fold at 25 °C and 5.6-fold at 400 °C.", "hopping, in the easiest direction": {"prefactor": "1.1e12, 1.1e12, 1.1e12, 1.1e12 (from vibrations of 1.3, 1.3 and 5.3 THz at the site, and 1.5 and 5.3 THz across the saddle)", "note": "The barrier is under 3 kT from 25 °C in r²SCAN+rVV10, PBEsol and RPBE. The motion is then no longer by separate hops, and the rate is only a scale.", "r²SCAN+rVV10": "5.5e11, 6.4e11, 7.5e11, 8.2e11", "PBEsol": "5.8e11, 6.6e11, 7.7e11, 8.3e11", "RPBE": "5.8e11, 6.6e11, 7.7e11, 8.3e11", "fastest_over_slowest": "1, 1, 1, 1"}}, "routes_in_r²SCAN+rVV10": {"barrier for hopping, in the easiest direction": "Routes of this height span the whole plane. On the corrected potential one of them has 3 moves, of 1.2, 0.6 and 1.2 Å, and advances by (1.4, -2.4) Å."}, "sites_and_saddles_in_r²SCAN+rVV10": {"lowest site": {"place": "an fcc hollow (above no atom of the second layer)", "nearest_neighbours_A": "3 Re at 3.15", "height_over_the_clean_slab's_outermost_atom_A": 2.72, "most_displaced_atom_of_the_slab": "Re, by 0.02 Å", "adatom's_Bader_charge_e": 0.83, "adatom's_Hirshfeld_moment_muB": 0.0, "change_in_the_work_function_eV": -1.32, "atoms_around_the_adatom_A": "Na 0.00 0.00 0.00; Re 0.00 -1.60 -2.72; Re 1.38 0.80 -2.72; Re -1.38 0.80 -2.72; Re 2.74 -1.58 -2.71; Re -2.74 -1.58 -2.71; Re 0.00 3.17 -2.71"}, "saddle of the hop": {"energy_over_the_lowest_site_eV": 0.018, "place": "0.2 Å from a bridge", "nearest_neighbours_A": "1 Re at 3.03, 1 Re at 3.14, 1 Re at 3.54", "height_over_the_clean_slab's_outermost_atom_A": 2.75, "most_displaced_atom_of_the_slab": "Re, by 0.02 Å", "adatom's_Bader_charge_e": 0.83, "adatom's_Hirshfeld_moment_muB": 0.0, "change_in_the_work_function_eV": -1.35, "adatom's_rough_share_of_the_motion_along_the_path": 1.0, "atoms_around_the_adatom_A": "Na 0.00 0.00 0.00; Re -0.52 1.14 -2.75; Re 0.86 -1.25 -2.74; Re -1.89 -1.24 -2.73; Re 2.23 1.13 -2.73; Re -3.26 1.13 -2.74"}, "other site 1": {"energy_over_the_lowest_site_eV": 0.014, "place": "an hcp hollow (above an atom of the second layer)", "nearest_neighbours_A": "1 Re at 3.09, 2 Re at 3.20", "height_over_the_clean_slab's_outermost_atom_A": 2.73, "most_displaced_atom_of_the_slab": "Re, by 0.02 Å", "adatom's_Bader_charge_e": 0.83, "adatom's_Hirshfeld_moment_muB": 0.0, "change_in_the_work_function_eV": -1.33, "atoms_around_the_adatom_A": "Na 0.00 0.00 0.00; Re 1.24 -0.72 -2.73; Re -0.14 1.67 -2.72; Re -1.52 -0.72 -2.72; Re 2.60 1.66 -2.72; Re -0.14 -3.09 -2.72"}}, "clean_surface": {"work_function_eV": {"r²SCAN+rVV10": 5.11, "PBEsol": 5.07, "RPBE": 4.8}, "top_layer's_d_band_centre_from_the_Fermi_level_eV": {"r²SCAN+rVV10": {"Re": -0.39}}}, "free_atom": {"moment_muB": {"r²SCAN+rVV10": 1.0, "PBEsol": 1.0, "RPBE": 1.0}}, "run_times": ["r²SCAN+rVV10 relaxation of a bulk metal in the DFT code (2 atoms): 15 s on 8 vCPUs (AMD EPYC).", "r²SCAN+rVV10 relaxation of a clean slab (64 atoms): 492 s on 16 vCPUs (AMD EPYC).", "search for sites and paths on the learned potential PET-MAD-S v1.6.0 (65 atoms): 186 s on 8 vCPUs (Intel Xeon).", "r²SCAN+rVV10 single points that steer the search in the DFT code, 3 runs (65 atoms): 12 to 18 s each on one H100.", "search for sites and paths on the learned potential PET-OMAD-S v1.0.0, corrected to the DFT points so far, 5 runs (65 atoms): 61 to 169 s each on 8 vCPUs (AMD EPYC, Intel Xeon).", "r²SCAN+rVV10 points that settle a minimum, and its search for lower states, in the DFT code, 3 runs (65 atoms): 32 to 42 s each on one H100.", "r²SCAN+rVV10 points that settle a saddle, and its search for lower states, in the DFT code, 2 runs (65 atoms): 46 to 63 s each on one H100.", "r²SCAN+rVV10 single point of a clean slab, with the search for lower states, in the DFT code (64 atoms): 367 s on 16 vCPUs (AMD EPYC).", "r²SCAN+rVV10 states of a free atom in the DFT code (1 atoms): 26 s on 8 vCPUs (AMD EPYC).", "r²SCAN+rVV10 single points for the adatom's vibrations in the DFT code, 2 runs (65 atoms): 18 to 23 s each on one H100.", "PBEsol relaxation of a bulk metal in the DFT code (2 atoms): 9 s on 8 vCPUs (AMD EPYC).", "PBEsol relaxation of a clean slab, 2 runs (64 atoms): 19 to 189 s each on 16 vCPUs (AMD EPYC).", "PBEsol single point of a clean slab, with the search for lower states, in the DFT code (64 atoms): 184 s on 16 vCPUs (AMD EPYC).", "PBEsol states of a free atom in the DFT code (1 atoms): 9 s on 8 vCPUs (AMD EPYC).", "PBEsol points that settle a minimum, and its search for lower states, in the DFT code, 2 runs (65 atoms): 24 to 26 s each on one H100.", "PBEsol points that settle a saddle, and its search for lower states, in the DFT code, 2 runs (65 atoms): 42 to 43 s each on one H100.", "RPBE relaxation of a bulk metal in the DFT code (2 atoms): 8 s on 8 vCPUs (AMD EPYC).", "RPBE relaxation of a clean slab, 2 runs (64 atoms): 14 to 177 s each on 16 vCPUs (AMD EPYC).", "RPBE single point of a clean slab, with the search for lower states, in the DFT code (64 atoms): 188 s on 16 vCPUs (AMD EPYC).", "RPBE states of a free atom in the DFT code (1 atoms): 10 s on 8 vCPUs (AMD EPYC).", "RPBE points that settle a minimum, and its search for lower states, in the DFT code, 2 runs (65 atoms): 22 to 25 s each on one H100.", "RPBE points that settle a saddle, and its search for lower states, in the DFT code, 2 runs (65 atoms): 31 to 37 s each on one H100."]}